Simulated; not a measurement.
{"material": "amorphous Y₈₄Hf₉Ti₇ oxide", "family": "amorphous high-κ oxides", "design": {"base": "Y", "second": "Ti", "second_percent": 7, "third": "Hf", "third_percent": 9, "fourth": null, "fourth_percent": 0, "nitrogen": 0}, "nominal_atomic_percent": {"Hf": 3.49, "O": 61.24, "Ti": 2.71, "Y": 32.56}, "method": "The learned potential PET-MAD-S 1.6 cooled 6 melts of about 98 atoms (starting temperature 3900 to 4200 K) at 85 to 270 K/ps, with its pressure corrected to DFT's, to 45% of their starting temperature, and then to 300 K in a few ps. r²SCAN+rVV10 then relaxed each glass's atoms and volume at 0 K. Springs kept the hot anions from pairing. So fast a quench leaves more disorder than a real glass has, and the composition may really crystallise or unmix. VASP then calculated the cells in r²SCAN+rVV10 at one k-point, without spin. A cell counts as relaxed if no force is over 0.15 eV/Å. A learned potential proposes how the ions follow a strain or a field, and directions in which it slides are pinned. That can leave one cell's modulus a fifth too high. The moduli are Voigt's averages, an upper bound. Neighbours are counted within 1.32 times the cation's usual distance to its three nearest anions, and their means are over the cations. The mean bond length averages each kind of bond's median. The formation energy is from the elements' crystals and molecules, whose runs had their own cutoff and k-meshes, with no correction. The electrons' responses are plain r²SCAN's. The spectrum is of independent electrons on a finer mesh, with the empty bands raised by HSE06's shift. Tauc's line is fitted where α is 30,000 to 200,000 per cm, and no gap is given where it ends well below the cells' lowest transitions. The index is at 633 nm, from ε∞ in a finite field, with that spectrum's dispersion.", "check_against_measurements": {"summary": "Against measurements on dense films and bulk glasses of oxides and oxynitrides, this method's mean error, and its root-mean-square error in a change, were: density 1% low and 5% (45 cases); Young's modulus 18% low and 21% (29 cases); index 1% high and 3% (34 cases); dielectric constant κ 3% low and 37% (76 cases); Tauc gap 13% low and 23% (31 cases, and 1 with no value). Over amorphous materials of all sorts, they were 1% high and 2% for 50 bond lengths, and 1% high and 13% for 53 coordination numbers. No formation energy or thermal conductivity was compared.", "properties": {"density": {"bar": "met", "least_change_taken_as_resolved": "12%"}, "Young's modulus": {"bar": "missed, with an error in a change of 21% (23% among films), against a bar of 11% and 64% for predicting no change", "least_change_taken_as_resolved": "26%"}, "refractive index": {"bar": "missed, with an error in a change of 4.1% among films, against a bar of 3.5% and 19% for predicting no change", "least_change_taken_as_resolved": "7%"}, "dielectric constant κ": {"bar": "missed, with an error in a change of 37% (45% among films), against a bar of 15% and 90% for predicting no change", "least_change_taken_as_resolved": "57%"}, "Tauc gap": {"bar": "missed, with an error in a change of 23%, against a bar of 9% and 39% for predicting no change", "least_change_taken_as_resolved": "26%"}, "mean bond length": {"bar": "missed, with an error in a change of 2.7% among films, against a bar of 2% and 22% for predicting no change", "least_change_taken_as_resolved": "4%"}, "mean coordination number": {"bar": "missed, with an error in a change of 13% (15% among films), against a bar of 10% and 69% for predicting no change", "least_change_taken_as_resolved": "17%"}}}, "density_g_per_cm3": {"mean": 5.523, "standard_error": 0.041, "cells": 6}, "youngs_modulus_gpa": {"mean": 123.583, "standard_error": 3.919, "cells": 6}, "refractive_index": {"mean": 2.023, "standard_error": 0.008, "cells": 4}, "static_dielectric_constant": {"mean": 19.836, "standard_error": 0.985, "cells": 4}, "tauc_gap_ev": {"mean": 4.498, "standard_error": 0.108, "cells": 4}, "mean_coordination": {"mean": 6.262, "standard_error": 0.042, "cells": 6}, "mean_bond_length_angstrom": {"mean": 2.255, "standard_error": 0.003, "cells": 6}, "formation_energy_ev_per_atom": {"mean": -3.799, "standard_error": 0.006, "cells": 6}, "reuss_lower_bound_on_youngs_modulus_gpa": 112.65, "neighbours": {"Hf": {"O": {"number": 5.952, "median_distance_angstrom": 2.081}}, "O": {"Hf": {"number": 0.345, "median_distance_angstrom": 2.081}, "Ti": {"number": 0.24, "median_distance_angstrom": 1.929}, "Y": {"number": 3.376, "median_distance_angstrom": 2.295}}, "Ti": {"O": {"number": 5.438, "median_distance_angstrom": 1.929}}, "Y": {"O": {"number": 6.365, "median_distance_angstrom": 2.295}}}, "spectrum": {"note": "Near and below the gap it includes the defect states that so fast a quench leaves.", "photon_energy_ev": [3.5, 4.0, 4.5, 5.0, 5.5, 6.0, 6.5, 7.0, 7.5], "epsilon_2": [0.0, 0.0, 0.008, 0.095, 0.5, 0.912, 1.491, 2.357, 3.544]}, "notes_on_the_results": {"remarks": ["2 of the 6 melts showed Bragg peaks at first, and ended amorphous only when cooled again, faster.", "HSE06's highest filled and lowest empty levels at Γ, which may be a defect's, lie 4.52, 4.94, 4.63, 4.32 eV apart in the cells. It puts the six levels on each side of the gap 1.21 eV further apart, on average, than r²SCAN does.", "Tauc's line is fitted to the cells' mean r²SCAN spectrum of independent electrons, raised by that much, where α is 30,000 to 200,000 cm⁻¹. α first reaches 10,000 cm⁻¹ at 5.00 eV and 100,000 cm⁻¹ at 5.90 eV.", "The cells' own indices are 2.037, 2.009, 2.012, 2.036, and those cells' mean density is 5.517 g/cm³."]}, "run_times": ["melt and quench on the learned potential PET-MAD-S 1.6 (with VASP's single points, to correct its pressure), 6 runs (98 to 101 atoms): 6,590 to 10,818 s each on 4 vCPUs (AMD EPYC).", "r²SCAN+rVV10 relaxation in VASP, 6 runs (98 to 101 atoms): 513 to 760 s each on 16 vCPUs (AMD EPYC).", "r²SCAN response to a field in VASP, 4 runs (98 to 101 atoms): 2,272 to 2,781 s each on 16 vCPUs (AMD EPYC).", "r²SCAN+rVV10 force constants in VASP, 4 runs (98 to 101 atoms): 528 to 868 s each on 16 vCPUs (AMD EPYC, Intel Xeon).", "r²SCAN+rVV10 elastic constants in VASP, 6 runs (98 to 101 atoms): 1,281 to 1,964 s each on 16 vCPUs (AMD EPYC, Intel Xeon).", "HSE06 levels in VASP, 4 runs (98 to 101 atoms): 434 to 842 s each on 16 vCPUs (AMD EPYC, Intel Xeon).", "r²SCAN optical spectrum in VASP, 4 runs (98 to 101 atoms): 1,070 to 1,776 s each on 16 vCPUs (AMD EPYC)."]}